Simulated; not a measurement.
{"material": "AlN with Ca on 16.7% of the cation sites and Hf on 16.7% of the cation sites, stress-free", "wanted": "its permittivity, stiffness and piezoelectric constants", "series": ["AlN with 8 X on cation sites and 8 Hf on cation sites, in a cell of 48 formula units, stress-free: the element X changes", "AlN with 8 Ca on cation sites and 8 X on cation sites, in a cell of 48 formula units, stress-free: the element X changes", "AlN with n Ca on cation sites and n Hf on cation sites, in a cell of 48 formula units, stress-free: the number n changes"], "method": "Plane-wave PAW DFT in our DFT code, at 0 K, in a neutral periodic cell of 48 formula units, Al32Ca8Hf8N48, with a smooth cutoff centred at 570 eV (510 in HSE06). Structures were searched with the learned potential PET-MAD, and relaxed on the forces of r²SCAN+rVV10. The cations are in one fixed quasi-random arrangement. The cell's a and c are relaxed, and it keeps its hexagonal shape. Values in r²SCAN, PBEsol, LDA and HSE06 are each relaxed again in that functional, on its own lattice. Gaps are between the last filled and the first empty level on four k-points that include Γ, after a search for lower electronic states. Optical permittivities and Born charges are by perturbation theory, on k-points that our DFT code refines. The ions' harmonic response, the stiffness and the Berry phases are by finite differences on the k-point (¼, ¼, ¼), and in HSE06 on those four points.", "definitions": "Permittivities are relative and at fixed strain, stiffnesses are at fixed field, and piezoelectric constants are the proper ones. All are those of one domain, with no part from moving walls, hopping defects or a change of phase. Axis 3 is c, from a cation to the anion that it bonds along c, and the tensors are averaged about it. d33f = e33/C33 and e31f = e31 − e33·C13/C33 are a clamped film's, kt² = e33²/(e33² + ε₀·ε33·C33), and the sound speed is the longitudinal one at open circuit. The effective polar frequency is that at which one vibration with all the Born charges' strength would give the ions' part of the permittivity. The shifts are means along axis 3, for a field or a strain along it, and linearity is tested only there. Coordinations are Hoppe's effective ones.", "known_errors": ["Mean errors of r²SCAN+rVV10 against measurements at room temperature, with marks that were set beforehand: undoped wurtzites' stiffness, 5% on 15 values (mark 10%); undoped wurtzites' piezoelectric constants, 17% on 6 values (mark 20%); undoped wurtzites' static permittivity, 8% on 5 values (mark 15%); AlScN's stiffness, 5% on 14 values (mark 10%) and 8% on 6 changes with doping (mark 50%); AlScN's piezoelectric constants e, 10% on 11 values (mark 20%) and 22% on 2 changes with doping (mark 50%); AlScN's piezoelectric constants d, 13% on 7 values (mark 30%); d33 in wurtzite alloys other than AlScN, 57% on 4 values (mark 30%), which misses; their gain in d33, 37% on 6 changes with doping (mark 50%); AlN alloys' coupling, 36% on 7 values (mark 30%) and 65% on 2 changes with doping (mark 50%), which misses; AlN alloys' sound speed, 6% on 5 values (mark 7%) and 20% on 3 changes with doping (mark 50%); AlN alloys' static permittivity, 19% on 8 values (mark 20%); wurtzites' optical permittivity, 12% on 11 values (mark 10%) and 37% on 5 changes with doping (mark 50%), which misses.", "For AlN and its alloys alone, the sizes were off by these amounts: static permittivity −35 to +15% (9 values); constants e −13 to +24% (14 values); constants d −22 to +28% (9 values); coupling −4 to +94% (7 values); stiffness −16 to +14% (19 values); optical permittivity −6 to −3% (3 values).", "Most alloys' measured values are films' or resonators', and laboratories differ by up to about half, so that error may not all be the method's. Strained films, GaN's piezoelectric constants and hosts other than AlN, GaN and ZnO weren't checked against measurements.", "Against denser k-meshes, in three alloys, the semilocal permittivities, stiffnesses and e33 moved by 0.2% at most, and the shears' e by under 2%.", "In 8 polar cells VASP, along our DFT code's patterns of shifts, differed on average by 12.6% in the ions' part of ε33, 1.2% in e33 and 0.3% in C33.", "In 12 nitride alloys, the standard deviation between two or three quasi-random arrangements was 0 to 8% in e33, 1 to 12% in d33f and 0 to 5% in ε33."], "phases": {"wurtzite": {"static_permittivity_33": {"r²SCAN+rVV10": 12.53, "r²SCAN": 12.86, "PBEsol": 13.26, "LDA": 12.88, "HSE06": 13.32}, "static_permittivity_11": {"r²SCAN+rVV10": 9.66, "r²SCAN": 9.68, "PBEsol": 10.27, "LDA": 10.08, "HSE06": 9.5}, "optical_permittivity_33": {"r²SCAN+rVV10": 5.12, "r²SCAN": 5.09, "PBEsol": 5.64, "LDA": 5.58, "HSE06": 4.89}, "optical_permittivity_11": {"r²SCAN+rVV10": 4.95, "r²SCAN": 4.92, "PBEsol": 5.42, "LDA": 5.37, "HSE06": 4.72}, "e33_C_per_m2": {"r²SCAN+rVV10": 1.74, "r²SCAN": 1.61, "PBEsol": 1.85, "LDA": 1.99, "HSE06": 1.58}, "e31_C_per_m2": {"r²SCAN+rVV10": -0.73, "r²SCAN": -0.73, "PBEsol": -0.73, "LDA": -0.75, "HSE06": -0.79}, "e15_C_per_m2": {"r²SCAN+rVV10": -0.32, "r²SCAN": -0.3, "PBEsol": -0.33, "LDA": -0.35, "HSE06": -0.31}, "d33_pm_per_V": {"r²SCAN+rVV10": 13.7, "r²SCAN": 12.6, "PBEsol": 16.6, "LDA": 17.6, "HSE06": 13.0}, "d31_pm_per_V": {"r²SCAN+rVV10": -5.7, "r²SCAN": -5.3, "PBEsol": -6.8, "LDA": -7.1, "HSE06": -5.6}, "d15_pm_per_V": {"r²SCAN+rVV10": -3.9, "r²SCAN": -3.6, "PBEsol": -4.3, "LDA": -4.3, "HSE06": -3.7}, "d33f_pm_per_V": {"r²SCAN+rVV10": 7.77, "r²SCAN": 7.18, "PBEsol": 9.03, "LDA": 9.39, "HSE06": 7.22}, "e31f_C_per_m2": {"r²SCAN+rVV10": -1.63, "r²SCAN": -1.54, "PBEsol": -1.76, "LDA": -1.9, "HSE06": -1.6}, "thickness_coupling_kt2_percent": {"r²SCAN+rVV10": 10.9, "r²SCAN": 9.2, "PBEsol": 12.5, "LDA": 14.1, "HSE06": 8.8}, "C33_GPa": {"r²SCAN+rVV10": 224, "r²SCAN": 224, "PBEsol": 205, "LDA": 212, "HSE06": 219}, "C11_GPa": {"r²SCAN+rVV10": 274, "r²SCAN": 272, "PBEsol": 259, "LDA": 271, "HSE06": 273}, "C12_GPa": {"r²SCAN+rVV10": 132, "r²SCAN": 129, "PBEsol": 129, "LDA": 138, "HSE06": 130}, "C13_GPa": {"r²SCAN+rVV10": 116, "r²SCAN": 113, "PBEsol": 114, "LDA": 123, "HSE06": 113}, "C44_GPa": {"r²SCAN+rVV10": 83, "r²SCAN": 83, "PBEsol": 77, "LDA": 81, "HSE06": 84}, "sound_speed_along_c_km_per_s": {"r²SCAN+rVV10": 7.31, "r²SCAN": 7.26, "PBEsol": 7.07, "LDA": 7.17, "HSE06": 7.16}, "gap_eV": {"r²SCAN+rVV10": 2.15, "r²SCAN": 2.18, "PBEsol": 1.79, "LDA": 1.74, "HSE06": 2.97}, "lattice_constants_A": {"r²SCAN+rVV10": [3.298, 5.14], "r²SCAN": [3.302, 5.154], "PBEsol": [3.303, 5.135], "LDA": [3.277, 5.084], "HSE06": [3.303, 5.144]}, "what_explains_them_in_r²SCAN+rVV10": {"c_over_a": 1.559, "mean_u": 0.3898, "least_and_most_buckling_of_a_column_A": [0.2, 0.75], "volume_per_cation_site_A3": 24.21, "density_g_per_cm3": 4.693, "by_element": {"Al": {"coordination": 3.9, "bond_A": 1.91, "bader_charge_e": 2.49, "born_charge_11_33_e": [2.63, 2.74], "shift_against_N_pm_per_MV_per_cm": 0.3, "shift_against_N_pm_per_percent_of_strain": 0.74}, "Ca": {"coordination": 4.0, "bond_A": 2.279, "bader_charge_e": 1.43, "born_charge_11_33_e": [2.18, 2.24], "shift_against_N_pm_per_MV_per_cm": 0.46, "shift_against_N_pm_per_percent_of_strain": 2.28}, "Hf": {"coordination": 4.0, "bond_A": 2.047, "bader_charge_e": 2.3, "born_charge_11_33_e": [3.49, 3.81], "shift_against_N_pm_per_MV_per_cm": 0.41, "shift_against_N_pm_per_percent_of_strain": 1.9}, "N": {"coordination": 3.5, "bond_A": 1.945, "bader_charge_e": -2.28, "born_charge_11_33_e": [-2.7, -2.83]}}, "largest_shear_stress_that_the_held_shape_leaves_GPa": 1.3, "effective_polar_frequency_11_33_per_cm": [564, 471], "ions'_part_of_the_permittivity_33": {"linear": 7.41, "between fields of ±1 MV/cm": 7.43}, "with_the_ions_clamped": {"e33_C_per_m2": -0.5, "C33_GPa": 373}, "ions'_part_of_e33_C_per_m2": {"linear": 2.24, "between strains of ±0.5%": 2.24}}}}, "changes": {"from": "AlN, stress-free", "the wurtzite phase's static permittivity along c": {"r²SCAN+rVV10": 3.38, "r²SCAN": 3.69, "PBEsol": 3.47, "LDA": 3.35, "HSE06": 4.17, "methods_agree_on_the_sign": "yes"}, "the wurtzite phase's e33, in C/m²": {"r²SCAN+rVV10": 0.23, "r²SCAN": 0.15, "PBEsol": 0.26, "LDA": 0.35, "HSE06": 0.05, "methods_agree_on_the_sign": "yes"}, "the wurtzite phase's d33 with its plane clamped, in pm/V": {"r²SCAN+rVV10": 3.85, "r²SCAN": 3.37, "PBEsol": 4.55, "LDA": 4.96, "HSE06": 3.2, "methods_agree_on_the_sign": "yes"}, "the wurtzite phase's thickness coupling kt², in %": {"r²SCAN+rVV10": 4.1, "r²SCAN": 2.8, "PBEsol": 4.9, "LDA": 6.2, "HSE06": 1.7, "methods_agree_on_the_sign": "yes"}, "the wurtzite phase's C33, in GPa": {"r²SCAN+rVV10": -160, "r²SCAN": -160, "PBEsol": -149, "LDA": -159, "HSE06": -162, "methods_agree_on_the_sign": "yes"}}, "r²SCAN+rVV10_structure_of_the_wurtzite_phase": {"cell_A": [[9.894, 0.0, 0.0], [0.0, 11.425, 0.0], [0.0, 0.0, 10.281]], "fractional_positions": {"Al": "0.9982 0.0114 0.9971; 0.1670 0.2417 0.0023; 0.0011 0.1560 0.2485; 0.9937 0.0082 0.5035; 0.1526 0.2582 0.5033; 0.9956 0.1719 0.7489; 0.1592 0.4147 0.7436; 0.9862 0.6730 0.2635; 0.1585 0.9300 0.2581; 0.9897 0.4978 0.5165; 0.9885 0.6697 0.7427; 0.1568 0.9188 0.7500; 0.3285 0.1644 0.2612; 0.5080 0.4068 0.2606; 0.5104 0.2497 0.4972; 0.3359 0.4963 0.0177; 0.5059 0.7380 0.9987; 0.5134 0.9235 0.2643; 0.5200 0.7524 0.5034; 0.5128 0.9016 0.7444; 0.8347 0.2448 0.9908; 0.6719 0.1573 0.2604; 0.6755 0.9978 0.5040; 0.8340 0.2444 0.5052; 0.6723 0.1655 0.7393; 0.8310 0.4116 0.7455; 0.6585 0.4932 0.9981; 0.8356 0.9236 0.2630; 0.6781 0.4996 0.5075; 0.8282 0.7562 0.5113; 0.6740 0.6637 0.7472; 0.8417 0.9282 0.7448", "Ca": "0.1618 0.4047 0.2393; 0.3437 0.9910 0.9925; 0.3416 0.0019 0.4912; 0.3283 0.1587 0.7312; 0.5067 0.4158 0.7460; 0.3380 0.6863 0.7594; 0.6678 0.0035 0.9902; 0.8165 0.7654 0.9815", "Hf": "0.9940 0.4977 0.9823; 0.1498 0.7566 0.0099; 0.1551 0.7546 0.4961; 0.5022 0.2528 0.0079; 0.3395 0.6737 0.2367; 0.3298 0.4933 0.4938; 0.8331 0.4076 0.2497; 0.6745 0.6664 0.2494", "N": "0.9957 0.9987 0.1903; 0.1638 0.2164 0.1841; 0.9950 0.1689 0.4367; 0.1432 0.4222 0.4565; 0.0049 0.0121 0.6861; 0.1356 0.2637 0.6850; 0.0018 0.1753 0.9386; 0.1759 0.4129 0.9578; 0.9767 0.5220 0.1821; 0.1484 0.7570 0.2151; 0.9808 0.6581 0.4495; 0.1358 0.9194 0.4367; 0.9942 0.5011 0.7079; 0.1331 0.7611 0.6886; 0.0043 0.6629 0.9249; 0.1433 0.9166 0.9378; 0.3382 0.9953 0.2340; 0.5061 0.2436 0.2127; 0.3270 0.2065 0.4421; 0.5220 0.4162 0.4463; 0.3346 0.9559 0.7117; 0.5239 0.2356 0.6717; 0.3311 0.1843 0.9503; 0.4927 0.4241 0.9702; 0.3587 0.4990 0.2105; 0.5128 0.7633 0.1892; 0.3454 0.6760 0.4436; 0.5351 0.9023 0.4411; 0.3076 0.4972 0.6836; 0.5342 0.7479 0.6773; 0.3288 0.6630 0.0005; 0.5149 0.8764 0.9225; 0.6730 0.0007 0.2148; 0.8355 0.2367 0.1834; 0.6756 0.1645 0.4426; 0.8354 0.4120 0.4493; 0.6737 0.0004 0.6912; 0.8350 0.2505 0.6895; 0.6729 0.1906 0.9232; 0.8182 0.4092 0.9399; 0.6623 0.4889 0.1901; 0.8392 0.7622 0.2121; 0.6757 0.6611 0.4457; 0.8387 0.9181 0.4520; 0.6986 0.5111 0.6836; 0.8325 0.7558 0.6989; 0.6428 0.6416 0.9347; 0.8585 0.9418 0.9195"}}, "run_times": ["one phase's search with PET-MAD, and its r²SCAN+rVV10 relaxations in our DFT code, 2 runs (96 atoms): 187 to 205 s each on 8 vCPUs (AMD EPYC).", "r²SCAN+rVV10 relaxations and responses to fields and strains, for 1 phase, in our DFT code (96 atoms): 1,293 s on 16 vCPUs (AMD EPYC).", "the phases relaxed again in r²SCAN, in our DFT code, with steps from PET-MAD (96 atoms): 55 s on 8 vCPUs (AMD EPYC).", "r²SCAN relaxations and responses to fields and strains, for 1 phase, in our DFT code (96 atoms): 553 s on 16 vCPUs (AMD EPYC).", "the phases relaxed again in PBEsol, in our DFT code, with steps from PET-MAD (96 atoms): 53 s on 8 vCPUs (AMD EPYC).", "PBEsol relaxations and responses to fields and strains, for 1 phase, in our DFT code (96 atoms): 599 s on 16 vCPUs (AMD EPYC).", "the phases relaxed again in LDA, in our DFT code, with steps from PET-MAD (96 atoms): 70 s on 8 vCPUs (AMD EPYC).", "LDA relaxations and responses to fields and strains, for 1 phase, in our DFT code (96 atoms): 425 s on 16 vCPUs (AMD EPYC).", "HSE06 relaxations and responses to fields and strains, for 1 phase, in our DFT code (96 atoms): 178 s on one H200."]}